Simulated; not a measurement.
{"material": "amorphous SiO₂/largely crystalline HfO₂ with an oxide layer of Tm", "family": "dipole layers between amorphous silica and largely crystalline hafnia", "design": {"dopant": "Tm", "codopant": null, "share": 50}, "added_cations_1e14_per_cm2": {"Tm": 7.26}, "method": "Learned potentials made this structure. NEP89 quenched the two films, and PET-MAD relaxed them, and then, with every mass set to 25 u, melted the middle of the stack at 5000 K, held it at 3200 K for 4.5 ps, cooled it to 1400 K in 9 ps and then to 100 K, and relaxed it. r²SCAN in our DFT code at 500 eV (PAW, Γ point, dipole correction) then relaxed it for up to 12 steps, towards 0.12 eV/Å. Atoms tagged 0 stayed where the potentials put them, and those tagged 2 moved as one body. The undoped stacks' and crystalline oxides' values were calculated beforehand in our DFT code, with the same PAW files. A threshold shift is the vacuum step of a blank, which is the same stack with a layer of HfO₂, less this stack's. The learned potential is poor for open 4f shells, so it melted Lu in place of Tm, and only the DFT relaxation tells the two apart. There Tm is trivalent, with its 4f electrons held in the core, so their levels are left out of the gap.", "check_against_measurements": "This method missed its check: for six elements, differences between mean shifts were 0.32 V off, where 0.25 was allowed and predicting no change gives 0.44. That supports a large change's direction, and not its size. The other quantities are unchecked. No measured shift was compared for Tm.", "limits": "There is no silicon channel, gate metal or fixed charge, and the layer was put at the interface by hand. The potentials have no explicit long-range electrostatics. PET-MAD's energies favour large dipoles more than r²SCAN's do, so it probably exaggerates differences between layers. The slab's free faces can set its gap. The melt's height is fixed by an assumed volume for each oxide, which the added thickness mostly repeats.", "note": "This is one small glass. Its step scatters from glass to glass by 0.6 to 1.2 V, depending on the layer, so only the mean of many is a prediction. A state's shares are as our DFT code divides it among the atoms, and another division would give other shares.", "caution": "Some of these results are doubtful; see the notes after them.", "zero_of_the_shifts": "The blank only adds HfO₂ to HfO₂, which should shift nothing, yet its vacuum step lies 0.26 ± 0.05 V from that of the stack with no layer, for an unknown cause. So the zero of these shifts is unsure by about that much, and those from the blank were mostly more negative than the measured ones.", "threshold_shift_of_all_cells_V": {"mean": -0.266, "standard_error": 0.083, "cells": 126, "mean_from_the_stack_with_no_layer": -0.01}, "r2SCAN": {"vacuum_step_hafnia_less_silica_eV": -1.335, "slab_gap_eV": 4.244, "highest_filled_state_shares": {"O": 0.95, "Si": 0.0, "Hf": 0.04, "Tm": 0.02}, "lowest_empty_state_shares": {"O": 0.4, "Si": 0.0, "Hf": 0.6, "Tm": 0.0}, "threshold_shift_V": 0.069, "largest_force_left_eV_per_angstrom": 0.103, "dopants": {"Tm": {"effective_coordination_number": 5.26, "oxygen_bond_angstrom": 2.23, "share_of_its_oxygens_on_Si": 0.56, "share_of_its_oxygens_on_Hf": 0.5}}, "Si_O_Si_bridges": 40, "oxygens_on_one_Si": 16, "O_O_bonds": 0}, "structure_from_the_learned_potentials": {"cell_angstrom": [10.5, 10.5, 29.0], "elements": "O O Si O O O O O O Si Si O Si Si Si O O O Si O O O Si O O O Si Si O O Si O O O Si O Si O O Si O O O O O Si O Si O Si Si O O Si Si Si O O O O O Si O O O O Si Si O O O O Hf O O Hf Hf O O Hf O O O Hf O O O O O O O O O Hf O O O Hf Hf O O Hf O Hf O O Hf O Hf O Hf O O O Hf O Hf Hf O O O O O Hf Hf O Hf Hf Hf Hf O O O O O O Hf O O O O Hf O O O Tm Tm O Tm O O O Tm O O Tm Tm O Tm O Tm O O O", "tags": "01111011100000101111101111100001011011100010001001100011011011101101010121122121111122211211222211222111122221212111122222112112111111221122222211111111111111111111", "positions_angstrom": [[4.499, 5.243, 8.006], [2.197, 2.709, 9.405], [2.667, 6.186, 16.458], [10.13, 7.379, 14.898], [3.451, 9.919, 12.104], [5.368, 9.921, 7.836], [6.808, 3.514, 14.152], [5.859, 0.24, 13.346], [0.094, 7.612, 8.745], [0.792, 3.009, 8.657], [7.914, 2.068, 6.382], [8.447, 5.785, 8.516], [2.76, 0.124, 5.642], [0.438, 2.083, 5.872], [9.664, 6.429, 9.498], [2.792, 8.955, 5.228], [2.819, 5.294, 10.221], [10.113, 2.49, 9.67], [1.538, 5.134, 11.254], [9.905, 10.188, 9.841], [3.436, 9.446, 9.609], [0.823, 3.657, 5.487], [4.887, 6.875, 11.867], [5.871, 1.149, 9.825], [9.202, 7.59, 10.62], [6.255, 2.77, 11.84], [10.107, 1.131, 10.655], [3.788, 9.513, 8.029], [1.086, 4.467, 7.938], [6.609, 2.054, 5.377], [2.963, 7.455, 6.059], [5.258, 5.784, 13.05], [4.731, 3.863, 5.752], [3.77, 1.903, 11.34], [4.332, 5.12, 9.605], [4.02, 1.155, 5.223], [2.256, 2.215, 10.937], [0.154, 5.383, 10.342], [1.237, 8.688, 10.945], [8.201, 5.135, 7.059], [9.337, 1.757, 5.629], [6.716, 5.608, 6.49], [1.684, 3.51, 11.798], [8.079, 3.522, 7.086], [2.84, 0.066, 7.261], [6.01, 0.874, 8.252], [4.908, 3.658, 9.842], [5.057, 2.26, 5.91], [9.622, 5.495, 6.288], [5.523, 4.543, 14.169], [5.233, 2.37, 10.737], [3.342, 8.028, 7.536], [1.396, 0.926, 5.182], [5.08, 5.308, 6.477], [2.842, 8.894, 10.996], [9.306, 8.77, 14.964], [7.493, 1.018, 7.573], [9.052, 1.278, 11.813], [1.763, 7.535, 16.786], [1.676, 6.366, 6.076], [1.57, 5.732, 12.734], [4.742, 9.648, 13.074], [4.0, 9.203, 14.45], [4.261, 6.503, 5.679], [5.273, 6.211, 10.439], [5.555, 8.217, 12.589], [0.707, 5.04, 6.426], [10.365, 8.653, 10.045], [0.707, 1.94, 7.454], [1.183, 1.038, 11.184], [5.08, 1.998, 7.523], [3.394, 7.464, 11.577], [9.034, 4.718, 22.279], [5.627, 2.161, 19.631], [3.826, 10.493, 18.05], [3.782, 2.131, 23.385], [7.282, 2.132, 23.387], [3.586, 6.754, 15.281], [5.531, 6.08, 23.76], [3.854, 1.33, 19.659], [9.133, 9.437, 16.501], [0.577, 8.074, 19.034], [7.248, 9.897, 18.349], [10.468, 6.369, 19.781], [0.278, 8.854, 22.003], [9.035, 3.275, 23.809], [3.782, 8.853, 22.0], [3.297, 5.471, 17.805], [10.461, 9.811, 14.401], [3.786, 6.132, 21.801], [8.354, 1.526, 15.167], [0.213, 10.408, 18.111], [7.276, 8.852, 22.002], [9.027, 9.966, 22.286], [7.28, 6.133, 21.801], [9.028, 0.832, 23.759], [2.098, 5.213, 20.08], [2.006, 9.276, 18.158], [5.53, 9.97, 22.289], [7.287, 3.603, 21.993], [2.031, 3.273, 23.803], [0.319, 1.139, 19.734], [5.456, 10.197, 20.173], [7.178, 3.179, 16.172], [3.463, 8.049, 18.999], [0.282, 6.134, 21.8], [5.535, 4.72, 22.278], [5.531, 0.835, 23.766], [0.279, 7.377, 23.389], [9.116, 10.214, 20.151], [3.781, 7.378, 23.389], [5.668, 8.852, 16.555], [9.026, 8.521, 23.814], [5.507, 5.028, 20.179], [9.105, 3.546, 18.438], [2.005, 10.116, 16.233], [7.317, 5.977, 19.507], [0.28, 2.13, 23.383], [2.03, 6.078, 23.756], [3.784, 3.602, 21.991], [2.03, 0.831, 23.756], [0.278, 0.883, 21.8], [7.724, 8.725, 14.594], [5.294, 9.04, 18.496], [7.277, 7.377, 23.39], [8.769, 7.473, 20.117], [1.951, 3.752, 18.477], [2.03, 9.965, 22.284], [9.157, 8.873, 18.553], [3.962, 6.196, 19.671], [2.031, 10.327, 20.033], [7.316, 4.485, 18.112], [2.046, 2.445, 20.015], [9.055, 2.23, 19.987], [3.788, 0.883, 21.802], [2.03, 8.521, 23.812], [7.292, 1.083, 19.64], [9.02, 4.864, 20.133], [7.278, 0.883, 21.803], [0.282, 3.603, 21.989], [5.527, 8.524, 23.818], [2.034, 4.717, 22.278], [9.031, 6.08, 23.758], [5.533, 3.277, 23.804], [9.089, 3.95, 16.295], [1.904, 8.546, 14.81], [0.078, 0.936, 15.935], [0.246, 5.021, 18.252], [5.66, 7.488, 14.965], [8.81, 6.896, 17.8], [5.812, 7.203, 19.025], [0.393, 2.459, 18.012], [9.988, 5.852, 16.344], [3.375, 2.536, 17.829], [4.132, 3.739, 14.313], [7.444, 1.653, 13.079], [7.13, 10.462, 16.118], [5.73, 1.677, 16.131], [3.579, 1.318, 16.107], [7.909, 1.92, 17.765], [2.106, 3.966, 14.056], [1.722, 2.126, 15.136], [1.609, 5.066, 15.89], [6.043, 5.366, 15.498]]}, "structure_after_r2SCAN": {"cell_angstrom": [10.5, 10.5, 29.0], "elements": "O O Si O O O O O O Si Si O Si Si Si O O O Si O O O Si O O O Si Si O O Si O O O Si O Si O O Si O O O O O Si O Si O Si Si O O Si Si Si O O O O O Si O O O O Si Si O O O O Hf O O Hf Hf O O Hf O O O Hf O O O O O O O O O Hf O O O Hf Hf O O Hf O Hf O O Hf O Hf O Hf O O O Hf O Hf Hf O O O O O Hf Hf O Hf Hf Hf Hf O O O O O O Hf O O O O Hf O O O Tm Tm O Tm O O O Tm O O Tm Tm O Tm O Tm O O O", "tags": "01111011100000101111101111100001011011100010001001100011011011101101010121122121111122211211222211222111122221212111122222112112111111221122222211111111111111111111", "positions_angstrom": [[4.499, 5.243, 8.006], [2.197, 2.699, 9.397], [2.699, 6.445, 16.364], [10.177, 7.662, 14.795], [3.279, 9.928, 12.139], [5.368, 9.921, 7.836], [6.806, 3.686, 14.098], [5.794, 0.406, 13.081], [0.039, 7.656, 8.701], [0.792, 3.009, 8.657], [7.914, 2.068, 6.382], [8.447, 5.785, 8.516], [2.76, 0.124, 5.642], [0.438, 2.083, 5.872], [9.63, 6.474, 9.477], [2.792, 8.955, 5.228], [2.772, 5.359, 10.16], [10.105, 2.526, 9.664], [1.506, 5.198, 11.198], [9.885, 10.244, 9.804], [3.423, 9.481, 9.611], [0.823, 3.657, 5.487], [4.828, 6.95, 11.826], [5.847, 1.177, 9.821], [9.15, 7.637, 10.582], [6.279, 2.905, 11.763], [10.107, 1.169, 10.64], [3.788, 9.513, 8.029], [1.086, 4.467, 7.938], [6.609, 2.054, 5.377], [2.963, 7.455, 6.059], [5.196, 5.854, 12.986], [4.731, 3.863, 5.752], [3.77, 1.924, 11.366], [4.298, 5.161, 9.596], [4.02, 1.155, 5.223], [2.259, 2.255, 10.943], [0.118, 5.429, 10.308], [1.17, 8.718, 10.894], [8.201, 5.135, 7.059], [9.337, 1.757, 5.629], [6.716, 5.608, 6.49], [1.697, 3.583, 11.763], [8.079, 3.522, 7.086], [2.84, 0.066, 7.261], [6.01, 0.874, 8.252], [4.82, 3.685, 9.848], [5.057, 2.26, 5.91], [9.622, 5.495, 6.288], [5.518, 4.701, 14.154], [5.223, 2.41, 10.729], [3.342, 8.028, 7.536], [1.396, 0.926, 5.182], [5.08, 5.308, 6.477], [2.764, 8.921, 10.966], [9.351, 9.052, 14.867], [7.493, 1.018, 7.573], [9.047, 1.324, 11.788], [1.804, 7.798, 16.685], [1.676, 6.366, 6.076], [1.521, 5.826, 12.661], [4.676, 9.799, 13.002], [4.056, 9.501, 14.47], [4.261, 6.503, 5.679], [5.232, 6.278, 10.404], [5.448, 8.314, 12.572], [0.707, 5.04, 6.426], [10.304, 8.696, 9.994], [0.707, 1.94, 7.454], [1.172, 1.086, 11.198], [5.08, 1.998, 7.523], [3.332, 7.501, 11.526], [9.078, 4.993, 22.195], [5.677, 2.407, 19.54], [3.878, 10.746, 17.954], [3.827, 2.406, 23.301], [7.327, 2.407, 23.303], [3.624, 6.974, 15.173], [5.576, 6.355, 23.676], [3.9, 1.586, 19.566], [9.202, 9.657, 16.43], [0.617, 8.318, 18.942], [7.295, 10.141, 18.287], [10.528, 6.614, 19.698], [0.323, 9.129, 21.919], [9.079, 3.55, 23.725], [3.826, 9.128, 21.916], [3.332, 5.738, 17.714], [10.509, 10.102, 14.331], [3.83, 6.407, 21.717], [8.395, 1.734, 15.106], [0.243, 10.666, 18.05], [7.321, 9.127, 21.918], [9.071, 10.241, 22.202], [7.324, 6.408, 21.717], [9.072, 1.107, 23.675], [2.14, 5.467, 19.998], [2.041, 9.531, 18.08], [5.574, 10.245, 22.206], [7.331, 3.878, 21.909], [2.076, 3.548, 23.719], [0.362, 1.403, 19.657], [5.499, 10.457, 20.094], [7.232, 3.385, 16.106], [3.502, 8.304, 18.918], [0.327, 6.409, 21.716], [5.579, 4.995, 22.194], [5.575, 1.11, 23.682], [0.323, 7.652, 23.306], [9.16, 10.473, 20.079], [3.825, 7.653, 23.305], [5.745, 9.027, 16.509], [9.071, 8.796, 23.73], [5.552, 5.284, 20.093], [9.148, 3.802, 18.362], [2.019, 10.404, 16.181], [7.36, 6.23, 19.407], [0.325, 2.405, 23.299], [2.074, 6.353, 23.672], [3.829, 3.877, 21.907], [2.075, 1.106, 23.672], [0.323, 1.158, 21.716], [7.769, 9.053, 14.488], [5.325, 9.289, 18.43], [7.321, 7.652, 23.306], [8.824, 7.722, 20.028], [1.999, 4.008, 18.388], [2.074, 10.24, 22.2], [9.199, 9.115, 18.489], [4.01, 6.457, 19.584], [2.079, 10.585, 19.952], [7.356, 4.713, 18.029], [2.088, 2.71, 19.933], [9.104, 2.497, 19.921], [3.832, 1.158, 21.718], [2.074, 8.796, 23.728], [7.344, 1.337, 19.565], [9.066, 5.126, 20.044], [7.322, 1.158, 21.719], [0.327, 3.878, 21.905], [5.572, 8.799, 23.734], [2.078, 4.992, 22.194], [9.075, 6.355, 23.674], [5.577, 3.552, 23.72], [9.132, 4.19, 16.21], [1.908, 8.881, 14.714], [0.088, 1.224, 15.913], [0.288, 5.279, 18.161], [5.682, 7.702, 14.897], [8.82, 7.136, 17.713], [5.85, 7.473, 19.002], [0.437, 2.716, 17.93], [10.028, 6.112, 16.249], [3.422, 2.788, 17.747], [4.153, 3.866, 14.399], [7.438, 1.775, 13.026], [7.187, 10.665, 16.096], [5.798, 1.856, 16.063], [3.638, 1.575, 16.004], [7.982, 2.15, 17.695], [2.125, 4.168, 14.012], [1.73, 2.374, 15.098], [1.634, 5.321, 15.818], [6.068, 5.586, 15.427]]}, "notes_on_the_results": {"known_limit": "Where our DFT code holds a lanthanide's 4f shell in the core, it uses pslibrary's PAW files with an added f projector. That projector was set by agreement with VASP, so a repeat in VASP isn't wholly independent. "}, "run_times": ["melt and quench of 2 cells with the learned potential PET-MAD, 64 runs (164 atoms): 2,026 to 4,630 s each on 4 vCPUs (AMD EPYC, Intel Xeon).", "r²SCAN relaxation in our DFT code, 127 runs (164 atoms): 117 to 1,345 s each on 16 vCPUs (AMD EPYC, Intel Xeon).", "HSE06 single point in our DFT code, 4 runs (164 atoms): 503 to 930 s each on 16 vCPUs (AMD EPYC, Intel Xeon)."]}